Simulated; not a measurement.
{"formula": "Ba2Re6S11", "space_group": "R-3c", "property": "effective masses", "method": {"name": "r²SCAN without spin–orbit coupling or phonons, as the bare bands' conductivity masses, averaged over each edge's carriers at 300 K", "program": "The DFT code and BoltzTraP2 26.3.1"}, "notes": ["A carrier's mass is the harmonic mean over directions.", "The distance to the next band is the least at one k-point, among the states within 0.1 eV of the edge.", "Spin–orbit coupling on its heavy atoms can change the masses markedly.", "Spin–orbit coupling splits a degenerate valence top, and can make the holes' density-of-states mass lighter.", "Coordinates of k are in the reciprocal axes of the conventional cell.", "The remaining notes are on the crystal's structure and ground state.", "The gap in r²SCAN is typically 20 to 30% too narrow, by our tests.", "With spin–orbit coupling a gap in r²SCAN is usually too narrow, so it needn't be nearer the real one than the gap without."], "caution": "Some of these results are doubtful; see the notes after them.", "values": {"electron_mass_mₑ": 4.5, "electron_masses_by_direction_mₑ": {"in the ab plane": 5.2, "along c": 3.5}, "electron_density_of_states_mass_mₑ": 9.6, "effective_density_of_conduction_states_at_300_K_per_cm3": 7.5e+20, "conduction_bottom_at": "near k = (0.5, 0, 0.17)", "distance_to_the_next_conduction_band_eV": 0.0, "hole_mass_mₑ": 1.5, "hole_masses_by_direction_mₑ": {"in the ab plane": 1.6, "along c": 1.3}, "hole_density_of_states_mass_mₑ": 2.4, "effective_density_of_valence_states_at_300_K_per_cm3": 9.3e+19, "valence_top_at": "Γ", "distance_to_the_next_valence_band_eV": 0.0}, "structure": {"cell": {"a": 9.247, "c": 32.119}, "sites": [["Ba", "12c", 0, 0, 0.1884], ["Re", "36f", 0.0216, 0.1721, 0.4664], ["S", "12c", 0, 0, 0.0908], ["S", "18e", 0.7315, 0, 0.25], ["S", "36f", 0.0133, 0.3872, 0.1968]], "relaxed_in": "r²SCAN", "starting_structure": "a measured one from the Crystallography Open Database"}, "ground_state": {"method": "r²SCAN", "program": "dft", "energy_above_hull_meV_per_atom": 0, "magnetic_order": "none"}, "notes_on_the_results": {"notes": ["Two bands meet at the valence top, to within 5 meV.", "The remaining notes are on the crystal's structure and ground state.", "The ground state's band edges weren't searched for again with spin–orbit coupling, so its gap with that may be too wide."], "on_the_method": {"known_error": "We have no test on bands as narrow as its electrons', whose masses depend strongly on the functional, and whose real carriers often hop as small polarons, while in our tests the holes' masses of nine semiconductors were 13% off HSE06's."}}, "run_times": {"this_property": ["r²SCAN single point with band energies, 5 runs (38 atoms, 16 k-points): from 15 s (bands at 16 k-points) to 2.9 min (bands at 320 k-points) on 16 vCPUs (AMD EPYC), summing to 7.8 min.", "r²SCAN single point with band energies (38 atoms, 16 k-points, bands at 1 k-point): 18 s on 4 vCPUs (AMD EPYC).", "BoltzTraP2, band interpolation and Boltzmann transport (38 atoms, 16 bands, 352 irreducible k-points): 6 s on 4 vCPUs (AMD EPYC).", "Together these used 2.1 vCPU-hours."]}}